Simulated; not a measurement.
{"formula": "Zn3(PO4)2", "space_group": "P2_1/c", "property": "Seebeck coefficient against doping and temperature", "of": {"carriers": "holes"}, "method": {"name": "Boltzmann equation at a constant relaxation time, on HSE06's bands with spin–orbit coupling, as our own script fitted them to its levels and r²SCAN's", "program": "The DFT code and BoltzTraP2 26.3.1", "known_error": "In our only tests with gaps over 1 eV in r²SCAN, on three oxides and TiCoSb, whose gaps reach 2.2 eV, it fell short of all 14 measured coefficients, typically by a third. Our checks add no k-points between the lines that a note describes, so a value can occasionally be off by several times what they show, above all where many bands cross near an edge, as in a supercell."}, "notes": ["Each mass is that of one parabolic band with as many holes and the same conductivity or Seebeck coefficient.", "The values without an axis are for grains of all orientations side by side. In so low a symmetry the axes are the conductivity's principal ones, which are found anew at each doping and temperature.", "While one sign of carrier conducts, the coefficient depends on how the relaxation time changes with energy, and not on its length. The second set of values has scattering in proportion to the density of states, which in doped crystals missed measurements by more, nearly always falling short, and sometimes had the wrong sign.", "Doping only moves the Fermi level in the static crystal's bands, which is crude at 10²¹ per cm³. Phonon drag and polarons are left out, and whether the crystal can be so doped or so heated isn't calculated.", "The remaining notes are on the crystal's structure and ground state.", "The gap in r²SCAN is typically 20 to 30% too narrow, by our tests."], "caution": "Some of these results are doubtful; see the notes after them.", "values": {"net_doping_per_cm3": [1e+18, 1e+19, 1e+20, 1e+21], "seebeck_coefficient_microvolt_per_K": {"300 K": [633, 435, 244, 94], "600 K": [740, 542, 346, 163], "900 K": [798, 600, 402, 210]}, "seebeck_coefficient_with_scattering_by_density_of_states_microvolt_per_K": {"300 K": [566, 368, 176, 13], "600 K": [664, 466, 269, 83], "900 K": [727, 528, 330, 137]}, "seebeck_coefficient_by_axis_microvolt_per_K": {"best conducting": {"300 K": [631, 434, 242, 89], "600 K": [734, 536, 339, 154], "900 K": [787, 589, 391, 197]}, "second": {"300 K": [639, 442, 251, 101], "600 K": [747, 549, 352, 168], "900 K": [804, 606, 408, 216]}, "third": {"300 K": [620, 422, 232, 105], "600 K": [762, 564, 369, 198], "900 K": [839, 640, 443, 255]}}, "conductivity_over_relaxation_time_1e18_per_ohm_m_s": {"300 K": [0.011, 0.11, 1.0, 7.2], "600 K": [0.0059, 0.059, 0.58, 4.6], "900 K": [0.0037, 0.037, 0.36, 3.2]}, "conductivity_over_relaxation_time_by_axis_1e18_per_ohm_m_s": {"best conducting": {"300 K": [0.02, 0.2, 1.9, 13], "600 K": [0.011, 0.11, 1.0, 8.3], "900 K": [0.0064, 0.064, 0.63, 5.4]}, "second": {"300 K": [0.009, 0.09, 0.87, 6.7], "600 K": [0.0054, 0.054, 0.52, 4.3], "900 K": [0.0034, 0.034, 0.34, 3.0]}, "third": {"300 K": [0.0029, 0.029, 0.27, 1.7], "600 K": [0.0016, 0.016, 0.16, 1.3], "900 K": [0.0012, 0.012, 0.12, 1.1]}}, "fermi_level_below_the_valence_band_top_eV": {"300 K": [-0.13, -0.07, 0.0, 0.09], "600 K": [-0.33, -0.21, -0.09, 0.04], "900 K": [-0.57, -0.39, -0.21, -0.02]}, "conductivity_mass_in_electron_masses": {"300 K": [2.7, 2.7, 2.8, 3.9], "600 K": [4.8, 4.8, 4.9, 6.1], "900 K": [7.7, 7.7, 7.8, 8.9]}, "seebeck_mass_in_electron_masses": {"300 K": [2.9, 2.9, 3.0, 3.4], "600 K": [3.4, 3.4, 3.4, 3.4], "900 K": [3.5, 3.5, 3.5, 3.5]}, "highest_power_factor_over_relaxation_time_1e10_W_per_m_K2_s": {"300 K": 7.5, "600 K": 12, "900 K": 14}, "doping_at_that_power_factor_per_cm3": {"300 K": 4e+20, "600 K": 8e+20, "900 K": 1e+21}, "seebeck_coefficient_at_that_power_factor_microvolt_per_K": {"300 K": 148, "600 K": 180, "900 K": 210}, "gap_of_these_bands_eV": 5.66}, "structure": {"cell": {"a": 5.042, "b": 8.426, "c": 8.656, "beta": 119.97}, "sites": [["Zn", "2a", 0, 0, 0], ["Zn", "4e", 0.0419, 0.1386, 0.6187], ["P", "4e", 0.3367, 0.6912, 0.3046], ["O", "4e", 0.184, 0.6425, 0.7487], ["O", "4e", 0.1923, 0.5794, 0.1411], ["O", "4e", 0.2753, 0.6315, 0.4503], ["O", "4e", 0.3167, 0.1976, 0.1261]], "relaxed_in": "r²SCAN", "starting_structure": "a calculated one from the Materials Project"}, "ground_state": {"method": "r²SCAN", "program": "dft", "energy_above_hull_meV_per_atom": 0, "magnetic_order": "none"}, "notes_on_the_results": {"notes": ["The bands are r²SCAN's, corrected by a fit to HSE06's own levels at 37 k-points. Near the edges the fit misses a point that is left out of it by about 4 meV, on average.", "The bands have a gap of 5.66 eV, against a gap of 4.30 eV in r²SCAN with spin–orbit coupling.", "Within 0.3 eV of their top, the valence bands have maxima at the zone-boundary point k = (0.5, 0, 0) (one valley), at the zone-boundary point k = (0.5, 0.5, −0.5) (one valley, 0.18 eV lower), at the zone-boundary point k = (0.5, 0, 0) (one valley, 0.20 eV lower), at a point near k = (0.44, 0.4, −0.05) (one valley, 0.28 eV lower) and further off at other points. Here k is in the reciprocal axes of the conventional cell. Valleys with a barrier of under 15 meV between them count as one. Where two bands cross, the interpolation can make the crossing look like a valley.", "The sums count the calculated bands' states within 1.2 eV of the band edges, with BoltzTraP2's limit on the Fermi function's argument (fd._FD_XMAX) set to 60. For the second set, our script finds the mean squared velocity at each energy in bins of 0.005 meV, on up to eight randomly shifted k-meshes.", "BoltzTraP2 interpolated the bands from 532 k-points that symmetry leaves distinct, and misses further points near the edges by about 1 meV. The crystal's lattice planes lie up to 8.4 Å apart, so each k-point near a band edge was put on a line of 16 across the zone, at right angles to those planes. As a check, the sums were repeated with lines of half as many, and with a Fourier series that is smoother from one line to the next, each time with other random shifts. That changes the given tables of Seebeck coefficients and conductivities by 3% or less, with a coefficient's size taken as at least 86 μV/K and at most 500.", "The highest power factor is sought among the dopings of 10¹⁷ to 10²¹ per cm³ that give the coefficient the carriers' own sign, and leave the Fermi level within 0.5 eV of the gap. At 900 K it is still rising at one of those limits."]}, "run_times": {"this_property": ["r²SCAN+SOC single point with band energies, 5 runs (26 atoms, 36 k-points): from 18 s (bands at 7 k-points) to 52 s (bands at 66 k-points) on 16 vCPUs (AMD EPYC), summing to 3.2 min.", "Gaussian-process model of a hybrid's correction to the bands, 3 runs: 1 to 2 s each on 4 vCPUs (AMD EPYC), summing to 5 s.", "HSE06+SOC single point with band energies, 3 runs (26 atoms, 12 k-points, light settings): from 73 s (bands at 9 k-points) to 97 s (bands at 12 k-points) on 32 vCPUs (AMD EPYC), summing to 4.2 min.", "r²SCAN+SOC single point with band energies, 5 runs (26 atoms, 36 k-points): from 57 s (bands at 75 k-points) to 2.1 min (bands at 74 k-points) on 16 vCPUs (Intel Xeon), summing to 7.9 min.", "BoltzTraP2, band interpolation and Boltzmann transport, 3 runs (26 atoms, 14 bands): from 24 s to 26 s (both of those: 532 irreducible k-points) on 4 vCPUs (AMD EPYC), summing to 75 s.", "BoltzTraP2, band interpolation and search for valleys (26 atoms, 14 bands, 166 irreducible k-points): 3 s on 4 vCPUs (AMD EPYC).", "Together these used 5.3 vCPU-hours."]}}